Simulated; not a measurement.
{"formula": "PuHCl", "space_group": "R-3m", "property": "band gap", "method": {"name": "HSE06, without phonons or spin–orbit coupling", "program": "dft", "known_error": "We have no test on such magnets, and in our tests on four magnetic dioxides of actinides HSE06 missed the measured gap by 0.3 eV on average."}, "notes": ["HSE06's band edges were sought on its k-mesh, at points where the ground state's bands lie at or near their edges, and where its own levels pointed to a narrower gap. So a place that symmetry doesn't fix is usually taken from those bands, and is only rough.", "Spin–orbit coupling, which is left out, splits a partly filled f shell, and may change this gap markedly.", "Coordinates of k are in the reciprocal axes of the conventional cell.", "The remaining notes are on the crystal's structure and ground state.", "A partly filled 5f shell has several states in r²SCAN, and a calculation can end in one that is up to 0.1 eV per atom above the lowest, with another gap and another ranking of the magnetic orders.", "r²SCAN puts the filled 5f levels of plutonium too high and the empty ones too low, so the real gap may be much wider than r²SCAN's.", "r²SCAN+rVV10 can choose the wrong magnetic order, or give one to a crystal that really has none."], "caution": "The crystal's structure or ground state is in some doubt; see the notes after the results.", "structure": {"cell": {"a": 3.857, "c": 27.849}, "sites": [["Pu", "6c", 0, 0, 0.1144], ["H", "6c", 0, 0, 0.196], ["Cl", "6c", 0, 0, 0.3852]], "relaxed_in": "r²SCAN+rVV10", "starting_structure": "a calculated one, made by putting other elements into a structure from the Materials Project or the Crystallography Open Database and relaxing it with the learned potential PET-OMat"}, "values": {"band_gap_eV": 1.05, "gap_type": "indirect", "valence_top_at": "zone-boundary point k = (0, 0, 1.5)", "conduction_bottom_at": "near k = (0.38, 0, 0)", "least_direct_gap_eV": 1.56, "least_direct_gap_at": "near k = (0, 0.12, 1)", "band_gap_with_spin_orbit_eV": null}, "ground_state": {"method": "r²SCAN+rVV10", "program": "dft", "energy_above_hull_meV_per_atom": 40, "band_gap_eV": 0.4, "band_gap_with_spin_orbit_eV": 0.31, "magnetic_order": "antiferromagnetic"}, "notes_on_the_results": {"notes": ["HSE06 with spin–orbit coupling isn't set up here for magnets. The change that the coupling makes in r²SCAN+rVV10 would leave a gap of 0.97 eV, but what it does to this partly filled shell there needn't hold in HSE06.", "The remaining notes are on the crystal's structure and ground state.", "The ground state's moments on plutonium are the spins alone, without the orbital moments that spin–orbit coupling brings. The real moments on plutonium, and their order, may be quite different, or they may vanish."]}, "run_times": {"this_property": ["HSE06 single point with band energies (6 atoms, 64 k-points, bands at 3 k-points, spin-polarised): 66 s on 16 vCPUs (AMD EPYC).", "PBEsol+U single point, 2 runs (6 atoms, 25 k-points, spin-polarised): 6 to 7 s each on 4 vCPUs (Intel Xeon).", "PBEsol+U search for the lowest filling of the orbitals (6 atoms, 25 k-points, spin-polarised, light settings): 6 s on 4 vCPUs (Intel Xeon).", "HSE06 single point (6 atoms, 64 k-points, spin-polarised): 2.0 min on 16 vCPUs (Intel Xeon).", "Together these used 52 vCPU-minutes."]}}